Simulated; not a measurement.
{"formula": "Ni2Au2In", "space_group": "Imma", "property": "relaxed structure and formation energy", "method": {"name": "r²SCAN", "program": "our DFT code", "known_error": "On alloys and other crystals with few anions or none in our tests, it missed measured formation enthalpies by 0.05 eV per atom and volumes by 1.5% on average. Its competing phases and elements may have used any of our builds. Put on one zero, their energies agreed within 0.13 meV per atom in nine of ten, but about one magnetic run in fifty ended in another state."}, "notes": ["A learned potential took the relaxation's first steps, and DFT finished it. No distortion of lower symmetry was looked for, except any that an order of spins or orbitals brings, so the crystal may be unstable against one.", "The values with spin–orbit coupling rest on a further run, with no atom moved. All the others leave it out. In our tests on six compounds, our DFT code and VASP differed by 0.01 eV per atom on average in the coupling's effect on the formation energy.", "The hull is built from a list of measured and predicted phases of these elements, in the same method. Most of those were relaxed by a learned potential and then loosely by DFT, which in a few left the potential's cell as it was.", "In our tests the cohesive energies of 22 transition metals missed by 0.4 eV per atom on average, and a compound carries its elements' errors in proportion.", "The states at the Fermi level are averaged over about 0.1 eV.", "A label such as Au1 counts that element's sites, in the structure's order.", "The formation energy is relative to ferromagnetic fcc Ni, fcc Au and tetragonal In.", "Our list of phases has no other structure of this formula, so none was compared."], "structure": {"cell": {"a": 4.402, "b": 5.656, "c": 12.606}, "sites": [["Ni", "8h", 0, 0.0081, 0.181], ["Au", "4e", 0, 0.25, 0.6469], ["Au", "4e", 0, 0.25, 0.9967], ["In", "4e", 0, 0.25, 0.3642]], "relaxed_in": "r²SCAN", "before_relaxation": {"source": "a calculated one from the Alexandria database", "space_group": "Imma", "cell": {"a": 4.459, "b": 5.716, "c": 12.792}, "sites": [["Ni", "8h", 0, 0.0076, 0.1813], ["Au", "4e", 0, 0.25, 0.646], ["Au", "4e", 0, 0.25, 0.9968], ["In", "4e", 0, 0.25, 0.3645]]}}, "values": {"formation_energy_eV_per_atom": -0.052, "energy_above_hull_meV_per_atom": 61, "cohesive_energy_eV_per_atom": 3.76, "band_gap_eV": 0.0, "states_at_fermi_level_per_eV_per_atom": 0.48, "unenhanced_sommerfeld_coefficient_mJ_per_K2_per_mol_of_atoms": 1.12, "density_g_per_cm3": 13.25, "volume_Å3_per_atom": 15.69, "magnetic_order": "none", "formation_energy_with_spin_orbit_eV_per_atom": -0.065, "band_gap_with_spin_orbit_eV": 0.0, "states_at_fermi_level_with_spin_orbit_per_eV_per_atom": 0.48, "dimensions_of_bonding": 3, "is_polar": false, "nearest_neighbours_Å": {"Ni–Au": 2.61, "Ni–In": 2.65}, "neighbours": {"Ni": "5 Au at 2.61 to 2.70 Å, 3 In (2 at 2.65 and 1 at 2.68 Å) and 4 Ni (1 at 2.74, 2 at 2.80 and 1 at 2.92 Å) [anticuboctahedron]", "Au1": "6 Ni (2 at 2.61 and 4 at 2.68 Å), 2 In at 2.83 Å and 2 Au at 2.85 Å", "Au2": "4 Ni (2 at 2.67 and 2 at 2.70 Å), 2 In at 2.81 Å and 4 Au (2 at 2.83 and 2 at 2.85 Å)", "In": "6 Ni (4 at 2.65 and 2 at 2.68 Å) and 4 Au (2 at 2.81 and 2 at 2.83 Å)"}, "shortest_distances_of_other_pairs_Å": {"In–In": 3.62}, "lowest_mixture_of_other_formulas": [{"formula": "Ni", "share_of_atoms": 0.4}, {"formula": "Au10In3", "space_group": "P6_3/m", "share_of_atoms": 0.371, "formation_energy_eV_per_atom": -0.131, "structure_is_from": "the Materials Project"}, {"formula": "AuIn", "space_group": "Cmcm", "share_of_atoms": 0.229, "formation_energy_eV_per_atom": -0.28, "structure_is_from": "our own calculations"}], "energy_above_that_mixture_meV_per_atom": 61}, "notes_on_the_results": {"notes": ["No lower state came from starting with parallel or opposed spins."]}, "run_times": {"relaxation_and_ground_state": ["The learned potential PET-OMat, first guess at the structure, which DFT may not use (10 atoms): 8 s on 4 vCPUs (Intel Xeon).", "Our DFT code, r²SCAN single point, 9 runs (10 atoms): from 12 s (256 k-points, light settings) to 32 s (240 k-points, spin-polarised, light settings) on 4 vCPUs (AMD EPYC), summing to 3.2 min.", "Our DFT code, r²SCAN single point, 3 runs (spin-polarised, light settings): from 12 s (10 atoms, 240 k-points) to 23 s (20 atoms, 128 k-points) on 16 vCPUs (AMD EPYC), summing to 53 s.", "Our DFT code, r²SCAN relaxation, 2 runs (10 atoms): 13 s (240 k-points, 5 steps) and 17 s (576 k-points, 4 steps) on 16 vCPUs (AMD EPYC).", "Our DFT code, r²SCAN single point with band energies (10 atoms, 320 k-points, bands at 233 k-points): 20 s on 16 vCPUs (AMD EPYC).", "Our DFT code, r²SCAN single point with density of states (10 atoms, 135 k-points, 1,080-point k-mesh for the density of states): 12 s on 16 vCPUs (AMD EPYC).", "Our DFT code, r²SCAN+SOC single point with density of states (10 atoms, 135 k-points, 1,080-point k-mesh for the density of states): 45 s on 16 vCPUs (AMD EPYC).", "Together these used 56 vCPU-minutes."]}}